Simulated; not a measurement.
{"formula": "ZnNi3O7", "space_group": "R-3", "property": "phonon spectrum", "method": {"name": "harmonic phonons by finite displacements in r²SCAN+U", "program": "The DFT code for the forces and phonopy 4.13 for the interpolation, with our own scripts for the force constants and sums", "known_error": "In our tests of r²SCAN on insulators without moments, the highest optical frequency at Γ, without any longitudinal shift, was typically 1.3% from the measured one (91 crystals) and the entropy at 298 K 1.2% (62), with nine in ten within about 6 and 4%, but one soft polar mode was 30% too low."}, "notes": ["The force constants are from frozen waves at 4 distinct wavevectors, on a superlattice that is at least 12 Å across.", "The LO–TO splitting is from Born charges and ε∞ found by perturbation theory with r²SCAN+U.", "The optical frequencies at Γ are without the shift of the longitudinal modes.", "The sums over the modes are given whether or not the crystal survives to each temperature, and leave out anharmonicity and thermal expansion.", "An instability between the calculated wavevectors could be missed, as could a weak one to a uniform strain.", "The Debye temperature is that of a Debye spectrum with the same mean frequency, and can lie far from the usual one, which rests on the sound waves.", "The dispersion's lines are in the reciprocal axes of the conventional cell, and run from Γ up to the wave that doubles the primitive cell. A point with * is interpolated, which is least sure for the lowest branches, and can make a real mode imaginary. At ζ = 0 the longitudinal modes have their shift for that direction.", "Wavevectors q are in the reciprocal axes of the conventional cell.", "The remaining notes are on the crystal's structure and ground state.", "In a compound of low-spin Fe, Co or Ni without moments, the gap in r²SCAN+U can be too wide as well as too narrow."], "structure": {"cell": {"a": 7.372, "c": 14.058}, "sites": [["Zn", "6c", 0, 0, 0.1249], ["Ni", "18f", 0.0474, 0.2403, 0.6663], ["O", "6c", 0, 0, 0.2645], ["O", "18f", 0.0453, 0.2378, 0.4007], ["O", "18f", 0.0533, 0.2643, 0.927]], "relaxed_in": "r²SCAN+U (U = 2.4 eV on Ni)", "starting_structure": "a guess, made by putting other elements into another crystal's structure, and relaxing or resizing it with learned potentials"}, "values": {"has_imaginary_modes": false, "highest_frequency_cm-1": 734, "optical_frequencies_at_gamma_cm-1": [143, 143, 156, 166, 180, 180, 180, 180, 211, 211, 249, 270, 279, 279, 297, 324, 346, 346, 370, 370, 396, 396, 402, 403, 416, 416, 419, 520, 520, 522, 522, 526, 538, 538, 539, 549, 549, 555, 563, 576, 578, 578, 584, 584, 599, 599, 604, 604, 613, 616, 616, 627, 630, 636, 636, 645, 656, 677, 677, 679, 679, 706, 709], "highest_longitudinal_frequency_at_gamma_cm-1": 725, "frequencies_at_zone_boundary_cm-1": {"q = (0, 0, 3/2)": [36, 36, 108, 143, 143, 174, 176, 179, 179, 184, 184, 217, 217, 261, 263, 276, 276, 295, 317, 348, 348, 365, 365, 394, 396, 402, 402, 413, 413, 415, 520, 520, 520, 520, 523, 537, 537, 538, 551, 551, 554, 568, 571, 571, 572, 585, 585, 602, 602, 603, 603, 613, 620, 620, 620, 636, 637, 637, 650, 658, 679, 679, 685, 685, 718, 734], "q = (0, 1/2, 1)": [82, 104, 117, 120, 146, 148, 161, 163, 168, 182, 210, 233, 235, 238, 242, 256, 271, 283, 336, 341, 348, 356, 362, 379, 390, 396, 406, 412, 449, 456, 496, 510, 515, 527, 531, 535, 539, 540, 547, 552, 559, 559, 568, 571, 578, 582, 589, 595, 595, 604, 605, 612, 616, 617, 631, 639, 642, 650, 651, 656, 681, 681, 692, 697, 713, 717], "q = (1/2, 0, 1/2)": [83, 83, 115, 116, 146, 146, 156, 157, 169, 182, 211, 229, 230, 237, 243, 266, 272, 284, 330, 348, 348, 356, 365, 378, 392, 394, 405, 415, 448, 458, 498, 509, 518, 525, 530, 536, 538, 540, 548, 552, 557, 564, 568, 571, 577, 580, 590, 592, 592, 605, 606, 608, 616, 618, 631, 637, 648, 652, 656, 659, 681, 684, 693, 695, 702, 710]}, "dispersion_cm-1": {"(ζ, 0, 0)": {"ζ = 0": [0, 0, 0, 143, 143, 156, 166, 180, 180, 180, 183, 211, 212, 249, 270, 279, 279, 297, 324, 346, 346, 370, 370, 396, 396, 402, 403, 416, 416, 419, 520, 520, 522, 523, 526, 538, 538, 539, 549, 549, 555, 563, 576, 578, 578, 584, 584, 599, 604, 604, 609, 613, 616, 627, 630, 636, 636, 645, 656, 666, 677, 677, 679, 699, 706, 709], "ζ = 3/4*": [72, 82, 105, 134, 139, 147, 162, 166, 176, 178, 191, 221, 237, 241, 265, 270, 276, 306, 315, 333, 350, 356, 364, 390, 392, 397, 404, 415, 429, 443, 507, 513, 519, 523, 527, 533, 538, 546, 548, 554, 561, 563, 565, 573, 574, 587, 589, 593, 597, 605, 606, 613, 615, 622, 631, 635, 641, 646, 651, 654, 678, 680, 687, 689, 716, 722], "ζ = 3/2": [82, 104, 117, 120, 146, 148, 161, 163, 168, 182, 210, 233, 235, 238, 242, 256, 271, 283, 336, 341, 348, 356, 362, 379, 390, 396, 406, 412, 449, 456, 496, 510, 515, 527, 531, 535, 539, 540, 547, 552, 559, 559, 568, 571, 578, 582, 589, 595, 595, 604, 605, 612, 616, 617, 631, 639, 642, 650, 651, 656, 681, 681, 692, 697, 713, 717]}, "(ζ, ζ, 0)": {"ζ = 0": [0, 0, 0, 143, 143, 156, 166, 180, 180, 180, 183, 211, 212, 249, 270, 279, 279, 297, 324, 346, 346, 370, 370, 396, 396, 402, 403, 416, 416, 419, 520, 520, 522, 523, 526, 538, 538, 539, 549, 549, 555, 563, 576, 578, 578, 584, 584, 599, 604, 604, 609, 613, 616, 627, 630, 636, 636, 645, 656, 666, 677, 677, 679, 699, 706, 709], "ζ = 1/3*": [93, 97, 115, 122, 125, 150, 152, 166, 175, 179, 213, 215, 241, 246, 262, 273, 274, 277, 287, 344, 347, 357, 370, 371, 395, 400, 413, 438, 439, 444, 503, 508, 510, 527, 536, 538, 540, 544, 545, 546, 562, 563, 566, 568, 573, 575, 588, 589, 604, 605, 606, 607, 621, 624, 627, 639, 647, 649, 652, 656, 680, 683, 694, 697, 705, 715], "ζ = 1/2": [82, 104, 117, 120, 146, 148, 161, 163, 168, 182, 210, 233, 235, 238, 242, 256, 271, 283, 336, 341, 348, 356, 362, 379, 390, 396, 406, 412, 449, 456, 496, 510, 515, 527, 531, 535, 539, 540, 547, 552, 559, 559, 568, 571, 578, 582, 589, 595, 595, 604, 605, 612, 616, 617, 631, 639, 642, 650, 651, 656, 681, 681, 692, 697, 713, 717]}, "(0, 0, ζ)": {"ζ = 0": [0, 0, 0, 143, 143, 156, 180, 180, 180, 180, 188, 211, 211, 249, 272, 279, 279, 297, 325, 346, 346, 370, 370, 396, 396, 403, 403, 416, 416, 419, 520, 520, 522, 522, 526, 538, 538, 539, 549, 549, 555, 563, 576, 578, 578, 584, 584, 599, 599, 604, 604, 613, 616, 616, 627, 634, 636, 636, 645, 656, 677, 677, 679, 679, 706, 725], "ζ = 3/4*": [29, 29, 77, 142, 142, 154, 176, 176, 186, 186, 193, 214, 214, 249, 271, 277, 277, 295, 322, 346, 346, 368, 368, 395, 399, 399, 402, 415, 415, 418, 519, 519, 521, 521, 525, 537, 537, 540, 550, 550, 554, 566, 574, 575, 575, 584, 584, 600, 600, 604, 604, 612, 618, 618, 623, 636, 637, 637, 645, 658, 677, 677, 683, 683, 712, 730], "ζ = 3/2": [36, 36, 108, 143, 143, 174, 176, 179, 179, 184, 184, 217, 217, 261, 263, 276, 276, 295, 317, 348, 348, 365, 365, 394, 396, 402, 402, 413, 413, 415, 520, 520, 520, 520, 523, 537, 537, 538, 551, 551, 554, 568, 571, 571, 572, 585, 585, 602, 602, 603, 603, 613, 620, 620, 620, 636, 637, 637, 650, 658, 679, 679, 685, 685, 718, 734]}}, "density_of_states": {"bin_width_cm-1": 40, "percent_of_modes": [0, 1, 3, 6, 6, 4, 5, 3, 5, 5, 5, 2, 4, 12, 12, 11, 7, 7, 0]}, "mean_frequency_cm-1": 448, "mean_frequency_by_element_cm-1": {"Zn": 188, "Ni": 375, "O": 516}, "debye_temperature_of_the_mean_frequency_K": 859, "widest_gap_cm-1": 38, "branch_groups": [{"branches": 30, "range_cm-1": [0, 458], "kinetic_energy_percent": {"Ni": 43, "O": 38, "Zn": 20}}, {"branches": 30, "range_cm-1": [496, 666], "kinetic_energy_percent": {"O": 85, "Ni": 14}}, {"branches": 6, "range_cm-1": [676, 734], "kinetic_energy_percent": {"O": 84, "Ni": 15}}], "zero_point_energy_meV_per_atom": 83.3, "vibrational_free_energy_meV_per_atom": {"50 K": 83, "100 K": 82, "200 K": 77, "298 K": 66, "600 K": -1, "1000 K": -143}, "vibrational_entropy_J_per_K_mol_atoms": {"50 K": 0.6, "100 K": 2.6, "200 K": 8.1, "298 K": 13.8, "600 K": 27.8, "1000 K": 39.7}, "isochoric_heat_capacity_J_per_K_mol_atoms": {"50 K": 1.5, "100 K": 4.7, "200 K": 11.8, "298 K": 16.8, "600 K": 22.4, "1000 K": 24.0}, "isochoric_specific_heat_at_298_K_J_per_g_K": 0.524, "mean_on_site_force_constant_N_per_m": {"Zn": 174, "Ni": 597, "O": 274}, "rms_displacement_along_one_axis_at_298_K_Å": {"Zn": 0.079, "Ni": 0.061, "O": 0.076}, "rms_displacement_along_one_axis_at_0_K_Å": {"Zn": 0.041, "Ni": 0.033, "O": 0.05}, "rms_displacement_by_axis_at_298_K_Å": {"Zn": {"c": 0.079, "perpendicular to c": 0.079}, "Ni": {"c": 0.074, "perpendicular to c": 0.054}, "O": {"c": 0.084, "perpendicular to c": 0.071}}}, "ground_state": {"method": "r²SCAN+U", "program": "dft", "energy_above_hull_meV_per_atom": 118, "magnetic_order": "none"}, "notes_on_the_results": {"notes": ["The zone's boundary is listed only where a wave doubles the cell. The softest mode there has 49% of its kinetic energy on Ni, 31% on O and 20% on Zn, and moves the atoms mostly perpendicular to c."]}, "run_times": {"this_property": ["r²SCAN+U single point, 100 runs: from 10 s (22 atoms, 6×6×6 k-mesh) to 2.8 min (44 atoms, 108 k-points) on 16 vCPUs (AMD EPYC), summing to 1.9 h.", "r²SCAN+U DFPT permittivity and Born charges with their ground state (22 atoms, 5×5×5 k-mesh, 6×6×6 k-mesh for the field's response in a reduced basis): 4.8 min on 16 vCPUs (AMD EPYC).", "phonopy, phonon spectrum and thermal properties from given force constants (22 atoms): 12 s on 4 vCPUs (Intel Xeon).", "phonopy, phonon density of states from given force constants (22 atoms): 4 s on 4 vCPUs (Intel Xeon).", "phonopy, phonon dispersion from given force constants (22 atoms): 2 s on 4 vCPUs (Intel Xeon).", "Together these used 31 vCPU-hours."]}}